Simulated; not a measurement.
{"formula": "KSnO(AsO4)", "space_group": "Pna2_1", "property": "band gap", "method": {"name": "HSE06, without phonons or spin–orbit coupling, but for the values that name the coupling", "program": "dft", "known_error": "In our tests on crystals other than halides to which it gave 4 to 6 eV, HSE06 missed 14 measured band gaps by 0.4 eV on average, nearly always too narrow, and 28 edges of absorption by as much, either way."}, "notes": ["The change that spin–orbit coupling makes to the gap is from HSE06 made self-consistent with it."], "values": {"band_gap_eV": 4.27, "gap_type": "direct", "valence_top_at": "Γ", "conduction_bottom_at": "Γ", "least_direct_gap_eV": 4.27, "band_gap_with_spin_orbit_eV": 4.27, "least_direct_gap_with_spin_orbit_eV": 4.27}, "structure": {"cell": {"a": 13.475, "b": 6.71, "c": 11.004}, "sites": [["K", "4a", 0.1125, 0.1908, 0], ["K", "4a", 0.1306, 0.7749, 0.2615], ["Sn", "4a", 0.125, 0.5003, 0.5576], ["Sn", "4a", 0.2504, 0.2544, 0.3067], ["As", "4a", 0.0018, 0.6663, 0.8085], ["As", "4a", 0.1777, 0.0028, 0.5552], ["O", "4a", 0.0099, 0.4934, 0.4266], ["O", "4a", 0.0096, 0.5207, 0.683], ["O", "4a", 0.0974, 0.1837, 0.2874], ["O", "4a", 0.101, 0.8087, 0.5283], ["O", "4a", 0.099, 0.8203, 0.8295], ["O", "4a", 0.1023, 0.1969, 0.5824], ["O", "4a", 0.2227, 0.4748, 0.4223], ["O", "4a", 0.2309, 0.5446, 0.6803], ["O", "4a", 0.2413, 0.4691, 0.1702], ["O", "4a", 0.2466, 0.5253, 0.9333]], "relaxed_in": "r²SCAN", "starting_structure": "a calculated one from the Materials Project"}, "ground_state": {"method": "r²SCAN", "program": "dft", "energy_above_hull_meV_per_atom": 0, "band_gap_eV": 3.16, "band_gap_with_spin_orbit_eV": 3.16, "magnetic_order": "none"}, "run_times": {"this_property": ["HSE06 single point with band energies (64 atoms, 8 k-points, bands at 4 k-points): 65 s on 32 vCPUs (AMD EPYC).", "HSE06 single point (64 atoms, 4 k-points): 32 s on 32 vCPUs (AMD EPYC).", "HSE06+SOC single point (64 atoms, 4 k-points): 3.9 min on 32 vCPUs (AMD EPYC).", "Together these used 2.9 vCPU-hours."]}}